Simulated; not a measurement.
{"formula": "SrLaCuSi3", "space_group": "Fmmm", "property": "optical response and colour of a metal", "method": {"name": "r²SCAN", "program": "dft", "known_error": "In our tests on 21 metals, its reflectance near 633 nm missed the measured one by 4 percentage points in the median, but by 19 to 28 in copper, TiN and AuAl₂, and in an earlier test by 38 in VN."}, "notes": ["The spectrum is that of independent particles, without local fields or spin–orbit coupling. The free electrons' damping isn't calculated, but taken as 0.1 eV. The transitions between bands are smeared by 0.1 eV, and their lifetimes, which would smooth peaks and dips, are left out.", "A reflectance is a flat surface's at normal incidence, and the colour is that of its mirror reflection in daylight. They and ε are means over polarisations. The film is free-standing and has that mean ε, and the sunlight is AM1.5G. The sphere is far smaller than the wavelength, and a value for a range is a mean over photon energy. The dip is the lowest clear local minimum from 390 to 750 nm, and its place is only rough.", "r²SCAN misplaces the f levels of La, so the transitions from or to them are unreliable.", "The lowest plasmon is taken as the first energy at which ε₁ rises through zero with an ε₂ under 2, or under 5 if that zero is sharp. The strongest peak of energy loss can lie far higher. Over 8 eV ε₁ often grazes zero, so the plasmon can be many eV wide, and another zero could have counted. Its energy hasn't been tested against measurement."], "values": {"unscreened_plasma_energy_of_free_electrons_eV": 2.93, "least_unscreened_plasma_energy_over_polarisations_eV": 2.08, "polarisation_of_plasmon_and_onset": "along c", "lowest_plasmon_eV": 13.57, "interband_onset_eV": null, "reflectance_percent": {"450 nm": 43, "550 nm": 45, "633 nm": 39, "650 nm": 39}, "permittivity_at_633_nm": {"ε1": 10, "ε2": 13}, "dip_in_reflectance": {"wavelength_nm": 650, "reflectance_percent": 39}, "interband_ε2": {"0.5 eV": 17, "0.75 eV": 16, "1 eV": 16, "1.25 eV": 13, "1.5 eV": 15, "2 eV": 13, "3 eV": 14, "5 eV": 8.5}, "colour_CIELAB": {"L*": 72, "a*": -5, "b*": 1, "C*": 5}, "sunlight_absorbed_by_an_opaque_piece_percent": 55, "daylight_through_a_10_nm_film_percent": 27, "width_of_hyperbolic_range_eV": 0.0, "absorption_of_a_small_sphere_in_water_um2_per_um3": {"400 to 700 nm": 12, "700 to 1350 nm": 6.6}, "mean_interband_ε2_from_800_to_2500_nm": 15}, "structure": {"cell": {"a": 8.169, "b": 9.062, "c": 14.191}, "sites": [["Sr", "8f", 0.25, 0.25, 0.25], ["La", "8h", 0, 0.2423, 0], ["Cu", "8i", 0, 0, 0.333], ["Si", "8i", 0, 0, 0.1668], ["Si", "16n", 0.2447, 0, 0.4167]], "relaxed_in": "r²SCAN", "starting_structure": "a calculated one from the Open Quantum Materials Database"}, "ground_state": {"method": "r²SCAN", "program": "dft", "energy_above_hull_meV_per_atom": 10, "magnetic_order": "none"}, "notes_on_the_results": {"notes": ["The free electrons' plasma energy is 2.93 eV (3.1 along a, 2.1 along b and 3.4 along c). The plasmon is given for light polarised along c, where the crystal conducts best. That polarisation's ε₁ first rises through zero at 0.74 eV, but with an ε₂ of 15 that is too damped to count as a plasmon. The lowest zero that is sharp, or has little loss, is the plasmon at 13.57 eV.", "Up to 8 eV, the mean ε₂ of the transitions between bands has a local peak of 18 at 2.3 eV. For light polarised along c, the ε₂ of the transitions between bands is already over 1 at 0.3 eV, the lowest energy that is looked at, so no onset is given. A clear window, in which it stays under 1 just above the plasmon, is looked for only where the plasmon lies under 5 eV.", "At 633 nm, by axis, ε is 16 + 17i along a, 4.3 + 6.3i along b and 11 + 16i along c. Depending on the polarisation, it reflects 46% along a, 28% along b and 44% along c, a contrast of 19 points by the unrounded values.", "Between 0.5 and 5 eV, a small sphere of it in water absorbs with its most prominent peak at 1.76 eV, where its cross-section for each volume is 9.8 μm² per μm³ and ε is 1.5 + 8.4i for the polarisation that absorbs most. By 5 eV that cross-section has risen further, to 53. The sphere's plasmon needs ε₁ near −3.5 and a small ε₂.", "From 3.26 eV to 4.47 eV, ε₁ is negative for one polarisation and positive for another, and that is the widest of several such stretches. But to count as hyperbolic it has to be larger in size than ε₂ in both, and no such range is 0.05 eV wide. Within that stretch it comes nearest at 3.92 eV, where ε is −5.2 + 10i along a, 4.9 + 9.6i along b and −2.4 + 9.0i along c."]}, "run_times": {"this_property": ["r²SCAN single point with independent-particle optics (12 atoms, 243 k-points, 109 empty bands): 27 min on 4 vCPUs (AMD EPYC)."]}}